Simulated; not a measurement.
{"formula": "Rb2NaTaSe4", "space_group": "Fddd", "property": "Bader charges", "method": {"name": "r²SCAN+rVV10, with Bader's analysis of the density", "program": "our DFT code", "known_error": "In our tests on over 100 crystals, our DFT code's and VASP's mean charges of an element differed by 0.01 e in the median, and by about 0.3 e at most, in perchlorates, where our DFT code's match a calculation with all the electrons."}, "notes": ["A Bader charge is not an oxidation state: in a salt it's usually smaller, and in an alloy it also counts how the atoms share the space.", "Our own script averages the atoms' charges, and gives any maximum of the density on a bond between two like atoms of a non-metal or metalloid to those atoms.", "The values leave out spin–orbit coupling.", "The remaining notes are on the crystal's structure and ground state.", "The gap in r²SCAN+rVV10 is typically 20 to 30% too narrow, by our tests."], "structure": {"origin_choice": 2, "cell": {"a": 6.521, "b": 13.638, "c": 24.881}, "sites": [["Rb", "16g", 0.125, 0.125, 0.3043], ["Na", "8a", 0.125, 0.125, 0.125], ["Ta", "8b", 0.125, 0.125, 0.625], ["Se", "32h", 0.0836, 0.2705, 0.8195]], "relaxed_in": "r²SCAN+rVV10", "starting_structure": "a calculated one from the Alexandria database"}, "values": {"mean_charges_e": {"Rb": 0.84, "Na": 0.81, "Ta": 1.78, "Se": -1.07}, "mean_basin_volumes_Å3": {"Rb": 32.4, "Na": 9.4, "Ta": 16.4, "Se": 45.6}}, "ground_state": {"method": "r²SCAN+rVV10", "program": "our DFT code", "energy_above_hull_meV_per_atom": 98, "magnetic_order": "none"}, "run_times": {"this_property": ["Our DFT code, r²SCAN+rVV10 single point with Bader charges (16 atoms, 80 k-points): 46 s on 16 vCPUs (Intel Xeon)."]}}